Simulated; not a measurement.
{"formula": "MgSnN2", "space_group": "Pna2_1", "property": "point defect", "of": {"defect": "Mg vacancy"}, "method": {"name": "r²SCAN supercell at one k-point, searched from several starting structures in PBEsol, corrected for its size, and set against HSE06's band edges", "program": "VASP 6.6.1, with our DFT code for the band edges and the permittivity, and pydefect 0.10.1 for the correction", "known_error": "This sort of defect wasn't checked systematically, but donors' levels deeper than 0.1 eV were 0.4 eV from measured ones on average, and anion vacancies' 0.6 eV; formation energies were 0.5 eV off for Schottky and Frenkel pairs, nearly all in halides, and a like calculation of neutral oxygen vacancies was 0.8 eV off."}, "notes": ["Charges from +4 to −2 were calculated, in a supercell of 64 atoms whose images lie 10.6 Å apart. There, at one mean-value k-point, away from Γ, VASP relaxed 52 defect structures with PBEsol, and then, with r²SCAN, the best at each charge that the defect held. A relaxation stops, often at its first step in the second functional, once it is predicted to gain under 4 meV more in the first or 8 meV in the second, and that gain is counted. One that runs out of steps may have up to 50 meV left. The size correction (after Kumagai and Oba) uses a static permittivity of 8.8 to 10.4 by axis.", "At a charge of 0 or above, the vacancy's holes can bond the anions around it in many ways. So further starting structures brought those anions together, or moved one towards the empty site. The most promising new structures, if any, were also relaxed in r²SCAN, and count where it finds them clearly lower. A still lower one isn't ruled out.", "The remaining notes are on the crystal's structure and ground state.", "The gap in r²SCAN is typically 20 to 30% too narrow, by our tests."], "caution": "Some of these results are doubtful; see the notes after them.", "values": {"host_band_gap_eV": 2.27, "stable_charges": null, "transition_levels": [{"charges": "+2/0", "above_valence_band_eV": null, "below_conduction_band_eV": null}, {"charges": "0/-1", "above_valence_band_eV": null, "below_conduction_band_eV": null}, {"charges": "-1/-2", "above_valence_band_eV": null, "below_conduction_band_eV": null}], "formation_energy_with_fermi_level_at_valence_band_top_eV": {"+4": 3.79, "+3": 4.07, "+2": 3.7, "0": null, "-1": null, "-2": 8.82}, "formation_energy_with_fermi_level_in_mid_gap_eV": null, "growth_for_these_energies": {"chemical_potentials_from_elements_at_0_K_eV": {"Mg": -1.3}, "in_equilibrium_with": ["elemental Sn", "solid Mg₃N₂ from the Materials Project"]}, "unpaired_electrons": {"+2": 0, "0": 0, "-1": 1, "-2": 0}}, "structure": {"cell": {"a": 5.913, "b": 6.878, "c": 5.477}, "sites": [["Mg", "4a", 0.0831, 0.1246, 0], ["Sn", "4a", 0.0834, 0.6257, 0.0029], ["N", "4a", 0.0788, 0.6221, 0.382], ["N", "4a", 0.0852, 0.1276, 0.3843]], "relaxed_in": "r²SCAN", "starting_structure": "a calculated one from the Materials Project"}, "ground_state": {"method": "r²SCAN", "program": "our DFT code", "energy_above_hull_meV_per_atom": 0, "magnetic_order": "none"}, "notes_on_the_results": {"notes": ["Aligned by the mean electrostatic potential, HSE06's valence-band top lies 0.54 eV below r²SCAN's, and its conduction-band bottom 0.13 eV above r²SCAN's, whose gap is 1.59 eV with the supercell's settings. These values leave out spin–orbit coupling, which hardly changes the ground state's gap. Unless it is said below, a deep level stays put while those edges move, so its depth changes by that edge's shift.", "It isn't clear whether one of its orbitals shifts with a band edge from r²SCAN to HSE06, which leaves its level (−1/−2) unsettled.", "At a charge of −2, its 4 nearest N (at first 2.10 Å away) move about 0.2 Å outwards. At a charge of −1, with one unpaired electron and 71% of the atoms' spin on three N, its 4 nearest N (at first 2.10 Å away) move about 0.2 Å outwards. At a charge of +2, one N atom nearby moves 2.2 Å, into the empty site, and then has 1 N at 1.14 Å.", "At a charge of +4 it or the atoms near it can rearrange, but the best such structure that was found misses being stable by 0.09 eV where it comes nearest: one N atom nearby moves 2.9 Å, into the empty site, and then has 3 N at 1.33 to 1.41 Å.", "By these energies the crystal can't form from N₂ at 1000 K and 1 bar (−1.03 eV for N), so the growth that needs the least of that gas is taken, whether or not it is the best.", "The following capture's numbers are only for information, and aren't settled, since one of its two states is never stable. At a charge of +1 the defect can capture a hole from the valence-band top, which frees 1.20 eV. The atoms then move, by 4.6 amu^½ Å in mass-weighted distance, and give 0.65 eV to phonons, so the emission peaks at 0.56 eV. Of that relaxation, 0.18 eV is the correction for the cell's size, mostly for the ions' polarisation beyond it. The motion and its forces are only those within the cell. By the forces that set off that motion, the phonons' mean energy is 61 meV, and so the Huang–Rhys factor is 11. That makes the band 0.47 eV wide at half its height in the cold, and 0.51 eV at 300 K. The two states' parabolas cross 0.12 eV up, which is the classical barrier to capture without light. Any error in HSE06's gap passes into these energies. This capture is at the level (+2/+1), 1.20 eV above the valence-band top and 1.07 eV below the conduction-band bottom. That isn't among the levels above, since the state at a charge of +1 misses being stable by 0.03 eV where it comes nearest. In that state the electron traps itself. 37% of its orbital is on one N, with 20% in all on two more N and 9% on one Sn nearby. The first N's 2 bonds to Mg, of 3.23 to 3.53 Å, change by between −0.25 and +0.07 Å, and its 3 bonds to Sn, of 3.30 to 3.36 Å, change by between −0.23 and +0.07 Å. The N moves 0.29 Å relative to those neighbours. Farther out, one N at 1.14 Å moves most, by 0.44 Å.", "The closed shell at a charge of 0 came out unstable beside a stable open one, from whose structure it wasn't started. So a lower form or spin of it may have been missed, and its energy and levels aren't settled. That charge may be the lowest in mid-gap, so the energy there isn't settled. A separate search, for the crystal's neutral vacancies, which our DFT code relaxed from a learned potential's guesses, found this defect lower, with a formation energy at the valence-band top of 5.89 eV at a charge of 0. So which charges are stable isn't settled, nor is any level or energy that this undercuts. With the Fermi level at the valence-band top, Sn on Mg's site and a distant vacancy of Sn together cost 3.3 eV less, so there this vacancy may turn into such a pair.", "These numbers aren't settled, and are only for information. The charges that came out stable are +2, −1 and −2. With the Fermi level at the valence-band top, the formation energy came out at 6.66 eV at a charge of 0 and 7.22 eV at −1. Counted from the valence-band top, the runs put the level (+2/−1) at 1.18 eV and the level (−1/−2) at 1.60 eV. In mid-gap the formation energy came out at 5.97 eV.", "With the Fermi level at the valence-band top, the formation energy is 4.90 eV at a charge of +1. By these runs that charge is never stable.", "The size correction reaches 2.6 eV, so the energy at a charge of +4 is less sure. Its structure at a charge of 0 isn't described here, and may differ by bonds that are broken or made. Only the nearest neighbours are listed, so longer bonds may be left out."]}, "run_times": {"this_property": ["Our DFT code, r²SCAN single point (16 atoms, 48 k-points): 25 s on 4 vCPUs (AMD EPYC 7R43).", "Our DFT code, HSE06 single point (16 atoms, 54 k-points): 64 s on 16 vCPUs (Intel Xeon).", "Our DFT code, r²SCAN single point with band energies (16 atoms, 108 k-points, bands at 4 k-points): 27 s on 4 vCPUs (Intel Xeon Platinum 8488C).", "Our DFT code, r²SCAN DFPT Γ-point phonons, permittivity and Born charges with their ground state (16 atoms, 72 k-points, 294-point k-mesh for the density and further k-points of its own for the field's response): 64 s on 16 vCPUs (AMD EPYC).", "pydefect, finite-size charge corrections, 54 runs: 1 to 3 s each on 4 vCPUs (AMD EPYC), summing to 2.0 min.", "Its runs, timed or not, include those on the perfect crystal, and any on an element, but not those behind its hull of competing phases."]}}